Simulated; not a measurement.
{"formula": "SmRhIn2", "space_group": "Cmcm", "property": "electric field gradients and quadrupole couplings", "method": {"name": "r²SCAN", "program": "our DFT code", "known_error": "In our tests on 74 crystals, 83 quadrupole couplings of various elements lay typically 10% from the measured ones, and within 25% four times in five, though small ones can be far off."}, "notes": ["The gradients are for atoms at rest. Vzz is the tensor's principal value of largest size. A coupling is the size of eQVzz/h, for the isotope's tabulated quadrupole moment Q (Stone, IAEA, INDC(NDS)-0833, 2021).", "Spin–orbit coupling is left out, which can move the gradients at and beside In. In our tests it moved some heavy elements' by next to nothing, and Bi's in Bi₂Se₃ by over half.", "In our tests on five metals of lanthanides with 4f in the core, each relaxed in both codes, our DFT code's and VASP's gradients at atoms other than the lanthanide and Pt differed by up to a quarter, and small ones and their asymmetries by more.", "Any hyperfine field from the 4f moments of Sm is left out.", "The remaining notes are on the crystal's structure and ground state.", "Sm is calculated as trivalent, with its 4f electrons held in the core, so their moment and levels are left out. Its PAW file is pslibrary's, regenerated with an added f projector that was set by agreement with VASP."], "caution": "Some of these results are doubtful; see the notes after them.", "values": {"sites": {"Sm": {"Vzz_1e21_V_per_m2": null}, "Rh": {"Vzz_1e21_V_per_m2": 7.53, "asymmetry": 0.6}, "In": {"Vzz_1e21_V_per_m2": 8.23, "asymmetry": 0.22, "Vzz_axis": "along b", "isotope": "115In", "quadrupole_coupling_size_MHz": 154, "highest_NQR_line_MHz": 25.5}}}, "structure": {"cell": {"a": 4.433, "b": 10.182, "c": 7.839}, "sites": [["Sm", "4c", 0, 0.0674, 0.25], ["Rh", "4c", 0, 0.7868, 0.25], ["In", "8f", 0, 0.3546, 0.051]], "relaxed_in": "r²SCAN", "starting_structure": "a measured one from the Crystallography Open Database"}, "ground_state": {"method": "r²SCAN", "program": "our DFT code", "energy_above_hull_meV_per_atom": 0, "magnetic_order_without_4f_moments": "none"}, "notes_on_the_results": {"notes": ["In 10²¹ V/m², Vzz comes out as +12.6 (asymmetry 0.65) at Sm. That isn't given as a value, since the 4f electrons are frozen as a round shell, which leaves out their own gradient.", "By Löwdin's projections, In's p orbital along the axis of Vzz holds 0.70 electrons, and the two across it 0.76 each on average. These counts move charge from anions to cations, so they compare only between sites with like neighbours, and to about 0.03 electron. In our tests an imbalance of under 0.2 electron followed the gradient poorly.", "At Rh, a coarser mesh of k-points may change the gradient by up to a quarter, or by 0.04 × 10²¹ V/m² where it is small."]}, "run_times": {"this_property": ["Our DFT code, r²SCAN single point with electric field gradients, 2 runs (8 atoms): 13 s (1,024 k-points) and 25 s (2,240 k-points) on 16 vCPUs (AMD EPYC).", "Our DFT code, r²SCAN single point (8 atoms, 540 k-points): 32 s on 4 vCPUs (AMD EPYC).", "Together these used 12 vCPU-minutes."]}}